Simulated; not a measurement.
{"formula": "Ce3AlC", "space_group": "Pm-3m", "property": "phonon spectrum", "method": {"name": "harmonic phonons by finite displacements in r²SCAN", "program": "The DFT code for the forces and phonopy 4.13 for the interpolation, with our own scripts for the force constants and sums", "known_error": "In our tests on crystals that r²SCAN makes magnetic metals, the highest optical frequency at Γ, without any longitudinal shift, was typically 4% from the measured one and at worst 19% (12 crystals), but it gave a stable ferromagnet (hcp Co) a large imaginary mode in two programs."}, "notes": ["The force constants are from frozen waves at 5 distinct wavevectors, on a superlattice that is at least 14 Å across.", "The electrons are smeared by 0.15 eV, which weakens any anomaly that comes from the Fermi surface.", "The sums over the modes are given whether or not the crystal survives to each temperature, and leave out anharmonicity, thermal expansion, the electrons' part and the spins' part.", "The k-points can move a metal's low modes far: in our tests a denser mesh raised one by half in one metal, and made a large imaginary one real in another.", "The spectrum is that of this magnetic state, and weak moments that the real metal lacks could hide an instability.", "An instability that the Fermi surface causes between the calculated wavevectors could be missed, as could a weak one to a uniform strain.", "The Debye temperature is that of a Debye spectrum with the same mean frequency, and can lie far from the usual one, which rests on the sound waves.", "The dispersion's lines are in the reciprocal axes of the conventional cell, and run from Γ up to the wave that doubles the primitive cell. A point with * is interpolated, which is least sure for the lowest branches, and can make a real mode imaginary.", "The remaining notes are on the crystal's structure and ground state.", "r²SCAN leaves the 4f electron of trivalent Ce at the Fermi level, which can make an insulator a metal. A partly filled 4f shell has several states in r²SCAN, and a calculation can end in one that is up to 0.1 eV per atom above the lowest.", "r²SCAN can give a metal moments that are too large, or that the real one lacks, and can choose the wrong order."], "structure": {"cell": {"a": 4.986}, "sites": [["Ce", "3c", 0, 0.5, 0.5], ["Al", "1a", 0, 0, 0], ["C", "1b", 0.5, 0.5, 0.5]], "relaxed_in": "r²SCAN", "starting_structure": "a calculated one from the Materials Project"}, "values": {"has_imaginary_modes": false, "highest_frequency_cm-1": 352, "optical_frequencies_at_gamma_cm-1": [73, 73, 73, 126, 126, 126, 152, 152, 152, 289, 289, 289], "frequencies_at_zone_boundary_cm-1": {"M": [40, 74, 74, 75, 75, 91, 102, 121, 166, 171, 171, 171, 300, 341, 341], "R": [45, 45, 45, 95, 95, 95, 124, 124, 166, 166, 166, 193, 352, 352, 352], "X": [59, 59, 66, 69, 69, 81, 109, 109, 140, 164, 164, 183, 283, 283, 346]}, "dispersion_cm-1": {"(ζ, 0, 0)": {"ζ = 0": [0, 0, 0, 73, 73, 73, 126, 126, 126, 152, 152, 152, 289, 289, 289], "ζ = 1/8*": [20, 20, 35, 72, 72, 72, 124, 124, 129, 154, 154, 157, 287, 287, 296], "ζ = 1/4*": [39, 39, 61, 69, 71, 71, 118, 118, 135, 158, 158, 168, 283, 283, 315], "ζ = 3/8*": [53, 53, 67, 70, 70, 76, 112, 112, 139, 162, 162, 178, 283, 283, 337], "ζ = 1/2": [59, 59, 66, 69, 69, 81, 109, 109, 140, 164, 164, 183, 283, 283, 346]}, "(ζ, ζ, 0)": {"ζ = 0": [0, 0, 0, 73, 73, 73, 126, 126, 126, 152, 152, 152, 289, 289, 289], "ζ = 1/8*": [29, 33, 45, 71, 72, 72, 121, 124, 130, 156, 156, 160, 285, 293, 295], "ζ = 1/4*": [51, 53, 67, 68, 71, 79, 111, 121, 143, 163, 163, 172, 284, 308, 311], "ζ = 3/8*": [46, 70, 71, 72, 73, 89, 103, 121, 159, 169, 169, 174, 293, 330, 332], "ζ = 1/2": [40, 74, 74, 75, 75, 91, 102, 121, 166, 171, 171, 171, 300, 341, 341]}, "(ζ, ζ, ζ)": {"ζ = 0": [0, 0, 0, 73, 73, 73, 126, 126, 126, 152, 152, 152, 289, 289, 289], "ζ = 1/8*": [38, 38, 54, 70, 72, 72, 122, 122, 132, 157, 157, 164, 291, 291, 294], "ζ = 1/4": [52, 52, 61, 77, 77, 86, 119, 119, 154, 164, 164, 176, 307, 307, 313], "ζ = 3/8*": [47, 47, 50, 89, 89, 95, 122, 122, 166, 166, 172, 181, 337, 337, 340], "ζ = 1/2": [45, 45, 45, 95, 95, 95, 124, 124, 166, 166, 166, 193, 352, 352, 352]}}, "density_of_states": {"bin_width_cm-1": 20, "percent_of_modes": [0, 1, 12, 19, 8, 9, 6, 5, 20, 1, 0, 0, 0, 0, 7, 5, 6, 3]}, "mean_frequency_cm-1": 149, "mean_frequency_by_element_cm-1": {"Ce": 91, "Al": 166, "C": 305}, "debye_temperature_of_the_mean_frequency_K": 286, "widest_gap_cm-1": 90, "branch_groups": [{"branches": 6, "range_cm-1": [0, 95], "kinetic_energy_percent": {"Ce": 99}}, {"branches": 6, "range_cm-1": [102, 193], "kinetic_energy_percent": {"Ce": 49, "Al": 49}}, {"branches": 3, "range_cm-1": [283, 352], "kinetic_energy_percent": {"C": 96}}], "zero_point_energy_meV_per_atom": 27.7, "vibrational_free_energy_meV_per_atom": {"50 K": 27, "100 K": 21, "200 K": -3, "298 K": -38, "600 K": -188, "1000 K": -446}, "vibrational_entropy_J_per_K_mol_atoms": {"50 K": 6.0, "100 K": 15.6, "200 K": 29.4, "298 K": 38.6, "600 K": 55.5, "1000 K": 68.1}, "isochoric_heat_capacity_J_per_K_mol_atoms": {"50 K": 10.2, "100 K": 17.3, "200 K": 22.2, "298 K": 23.6, "600 K": 24.6, "1000 K": 24.8}, "isochoric_specific_heat_at_298_K_J_per_g_K": 0.257, "mean_on_site_force_constant_N_per_m": {"Ce": 83, "Al": 44, "C": 67}, "rms_displacement_along_one_axis_at_298_K_Å": {"Ce": 0.101, "Al": 0.108, "C": 0.1}, "rms_displacement_along_one_axis_at_0_K_Å": {"Ce": 0.04, "Al": 0.062, "C": 0.07}}, "ground_state": {"method": "r²SCAN", "program": "dft", "energy_above_hull_meV_per_atom": 0, "magnetic_order": "ferromagnetic"}, "notes_on_the_results": {"notes": ["The zone's boundary is listed only where a wave doubles the cell. The softest mode there has 100% of its kinetic energy on Ce. Ce moves furthest.", "The forces are those of its calculated ferromagnetic order at 0 K."]}, "run_times": {"this_property": ["r²SCAN single point (5 atoms, 1,024 k-points, spin-polarised): 35 s on 4 vCPUs (AMD EPYC).", "r²SCAN single point, 11 runs (spin-polarised): from 1.8 min (5 atoms, 1,024 k-points) to 18 min (20 atoms, 256 k-points) on 16 vCPUs, summing to 81 min.", "phonopy, phonon spectrum and thermal properties from given force constants (5 atoms): 2 s on 4 vCPUs (AMD EPYC).", "phonopy, phonon density of states from given force constants (5 atoms): 2 s on 4 vCPUs (AMD EPYC).", "phonopy, phonon dispersion from given force constants (5 atoms): 1 s on 4 vCPUs (AMD EPYC).", "Together these used 22 vCPU-hours."]}}